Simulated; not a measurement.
{"formula": "C6H16F2N4O2", "space_group": "P1", "property": "refractive index and optical absorption", "method": {"name": "r²SCAN+rVV10 by independent particles, moved to HSE06's gap, without excitons, local fields, phonons or spin–orbit coupling", "program": "dft", "known_error": "In our tests on three crystals of molecules or rare-gas atoms the refractive index was 6 to 9% too high, partly because their relaxed cells are denser than the measured ones."}, "notes": ["Local fields, which are strong in a molecule or a molecular ion, would lower the index most along its bonds, and can halve the birefringence, though they hardly changed a carbonate's.", "The onsets rest on HSE06's gap, which is too narrow in such crystals, and leave out excitons, which lower a real edge and so take back much of that error, or reverse it. In our two tests, that gap lay 0.3 and 0.4 eV above the measured edge of absorption.", "Coordinates of k are in the reciprocal axes of the conventional cell.", "The remaining notes are on the crystal's structure and ground state.", "In a crystal of molecules, the gap in r²SCAN+rVV10 was typically 35 to 45% narrower than by G₀W₀ in our tests."], "structure": {"cell": {"a": 5.098, "b": 8.993, "c": 10.517, "alpha": 90.94, "beta": 104.73, "gamma": 94.01}, "sites": [["C", "1a", 0, 0, 0], ["C", "1a", -0.0012, 0.0071, 0.856], ["C", "1a", 0.085, 0.6292, 0.4538], ["C", "1a", 0.1082, 0.5076, 0.2446], ["C", "1a", 0.1248, 0.5143, 0.677], ["C", "1a", 0.1849, 0.652, 0.6026], ["C", "1a", 0.2182, 0.4099, 0.0487], ["C", "1a", 0.2204, 0.5112, 0.3929], ["C", "1a", 0.3119, 0.9137, 0.1982], ["C", "1a", 0.7663, 0.094, 0.7813], ["C", "1a", 0.806, 0.1487, 0.6507], ["C", "1a", 0.8611, 0.0223, 0.5633], ["H", "1a", 0.0302, 0.1133, 0.043], ["H", "1a", 0.032, 0.0511, 0.2361], ["H", "1a", 0.0814, 0.7437, 0.6321], ["H", "1a", 0.1172, 0.6214, 0.2101], ["H", "1a", 0.112, 0.737, 0.41], ["H", "1a", 0.1937, 0.0604, 0.8485], ["H", "1a", 0.18, 0.4016, 0.4305], ["H", "1a", 0.2529, 0.9832, 0.3732], ["H", "1a", 0.3171, 0.858, 0.0107], ["H", "1a", 0.3661, 0.3502, 0.8961], ["H", "1a", 0.424, 0.3683, 0.2369], ["H", "1a", 0.4412, 0.5364, 0.4173], ["H", "1a", 0.384, 0.145, 0.5706], ["H", "1a", 0.5263, 0.2777, 0.0489], ["H", "1a", 0.5146, 0.7355, 0.7437], ["H", "1a", 0.5341, 0.7861, 0.5922], ["H", "1a", 0.5306, 0.3117, 0.6347], ["H", "1a", 0.6122, 0.8533, 0.35], ["H", "1a", 0.6042, 0.6116, 0.6457], ["H", "1a", 0.5773, 0.2525, 0.4899], ["H", "1a", 0.5675, 0.7124, 0.9728], ["H", "1a", 0.6046, 0.7733, 0.1935], ["H", "1a", 0.5736, 0.0253, 0.764], ["H", "1a", 0.7236, 0.2249, 0.2728], ["H", "1a", 0.7485, 0.1926, 0.8405], ["H", "1a", 0.8041, 0.9511, 0.0104], ["H", "1a", 0.8658, 0.5993, 0.4307], ["H", "1a", 0.8992, 0.544, 0.0142], ["H", "1a", 0.8944, 0.4652, 0.2193], ["H", "1a", 0.974, 0.2344, 0.6678], ["H", "1a", 0.9748, 0.4714, 0.874], ["H", "1a", 0.9838, 0.8941, 0.813], ["O", "1a", 0.0968, 0.0161, 0.5501], ["O", "1a", 0.3147, 0.433, 0.7224], ["O", "1a", 0.6611, 0.9299, 0.5131], ["O", "1a", 0.8843, 0.4931, 0.6874], ["N", "1a", 0.0165, 0.48, 0.974], ["N", "1a", 0.1958, 0.9926, 0.2744], ["N", "1a", 0.2198, 0.9135, 0.068], ["N", "1a", 0.2625, 0.4166, 0.179], ["N", "1a", 0.3692, 0.3285, 0.9913], ["N", "1a", 0.4803, 0.6986, 0.6461], ["N", "1a", 0.5164, 0.8314, 0.253], ["N", "1a", 0.5555, 0.2189, 0.5814], ["F", "1a", 0.4494, 0.7788, 0.8822], ["F", "1a", 0.6852, 0.2985, 0.3633], ["F", "1a", 0.6719, 0.6608, 0.0622], ["F", "1a", 0.7462, 0.17, 0.1858]], "relaxed_in": "r²SCAN+rVV10", "starting_structure": "a measured one from the Crystallography Open Database"}, "values": {"refractive_index_at_long_wavelengths": 1.57, "electronic_permittivity": 2.48, "refractive_index_at_589_nm": 1.59, "refractive_index_at_589_nm_by_polarisation": {"at 31° from b": 1.53, "nearly perpendicular to the ab plane": 1.6, "at 27° from a": 1.63}, "birefringence_at_long_wavelengths": 0.098, "birefringence_at_589_nm": 0.103, "abbe_number": 62, "onset_of_direct_absorption_at_1_per_μm_eV": 6.8, "onset_above_band_gap_eV": 0.03, "onset_of_direct_absorption_at_10_per_μm_eV": 7.06, "direct_absorption_at_589_nm_per_μm": 0, "efficiency_of_an_ideal_solar_cell_0.5_μm_thick_by_direct_absorption_percent": 0.0}, "ground_state": {"method": "r²SCAN+rVV10", "program": "dft", "energy_above_hull_meV_per_atom": 102, "magnetic_order": "none"}, "notes_on_the_results": {"notes": ["Every transition is moved up by 1.20 eV, which makes the least direct gap 6.77 eV, as in HSE06. That is also its band gap.", "The transition across r²SCAN+rVV10's least direct gap, at a point near k = (0.4, 0.01, −0.6), is weak: its Kane energy 2|p|²/m is 0.01 eV, as a mean over polarisations. The first transition at that point whose mean Kane energy is 1 eV or more lies 0.48 eV higher.", "Some polarisation reaches 1 per μm at 6.78 eV, and at 7.00 eV all of them do, a spread of 0.22 eV. The first polarisation lies at 45° from c and the last at 22° from b, 71° apart. In between, the strongest absorption falls back to 1.2 per μm, at 6.95 eV.", "Up to 14 eV, the mean ε₂, smoothed by 0.1 eV, has peaks of 2.1 at 7.5 eV, 3.1 at 7.9 eV and 1.9 at 10.6 eV."]}, "run_times": {"this_property": ["HSE06 single point with band energies (60 atoms, 16 k-points, bands at 6 k-points): 67 s on 16 vCPUs (Intel Xeon).", "r²SCAN+rVV10 single point with independent-particle optics (60 atoms, 40 k-points, 20-point k-mesh for the optics, 219 bands, k·p interpolation between the k-points): 76 s on 16 vCPUs (Intel Xeon).", "r²SCAN+rVV10 single point with independent-particle optics (60 atoms, 40 k-points, 1 k-point for the optics, 95 empty bands): 54 s on 16 vCPUs (Intel Xeon).", "Together these used 53 vCPU-minutes."]}}